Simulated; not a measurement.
{"formula": "Sc7GeS5", "space_group": "Cmcm", "property": "orbital make-up of the electronic states", "method": {"name": "r²SCAN, with Löwdin's projections of the states", "program": "our DFT code", "known_error": "In our tests on 61 crystals, our DFT code and VASP agreed within 0.05 eV on a centre and 1 point on a share nine times in ten, but another choice of orbitals often changes a share by 10 to 60% of itself, and typically moves a centre by 0.1 eV, or by 0.3 for an early metal's d and 0.7 for a metal's p."}, "notes": ["Our DFT code projects the states on free atoms' orbitals, made orthogonal by Löwdin's method, and our own script averages over energy, so counts and shares are approximate.", "A shell's centre is the mean energy of the middle 80% of its filled states, over all its element's atoms, and its marks are the means around their 10% and 90% points. Its count includes its share of the bonds, so a formally empty shell has one too.", "Energies are from the Fermi level, and states are counted down to −17 eV. A shell may have gaps between its marks, so its centre is a mean and needn't be a level. Weight in a distant band can pull a mark far out, and the centre too.", "Densities of states are of both spins, and are converged to about 5%, except beside narrow peaks and in dips. Those at the Fermi level are averaged over about 0.1 eV, so beside a steep edge they take in its tail.", "The rest of the states lies in shells that aren't named, such as most elements' outer s, or in no orbital, as between the atoms. Most metals' empty p shells aren't projected on, so their neighbours' counts and shares take in part of that weight.", "The d shell of Sc is wide enough to take in part of the neighbours' states, so its weight in the filled states and at the Fermi level can be too high."], "values": {"filled_shells": {"Sc 3d": {"electrons_per_atom": 2.0, "centre_eV": -2.9, "lower_mark_eV": null, "upper_mark_eV": -0.2}, "Ge 4s": {"electrons_per_atom": 1.4, "centre_eV": -8.74, "lower_mark_eV": -9.2, "upper_mark_eV": -7.2}, "Ge 4p": {"electrons_per_atom": 3.5, "centre_eV": -2.43, "lower_mark_eV": -3.8, "upper_mark_eV": -1.3}, "S 3p": {"electrons_per_atom": 4.7, "centre_eV": -5.53, "lower_mark_eV": -6.8, "upper_mark_eV": -4.4}}, "states_at_the_fermi_level_per_eV_per_atom": 0.6, "mean_states_per_eV_per_atom_in_ranges_from_the_fermi_level": {"−1.5 to 0 eV": 0.38, "−0.3 to 0 eV": 0.58, "0 to 0.3 eV": 0.66, "0 to 1.5 eV": 0.77}, "shares_at_the_fermi_level_percent": {"Sc 3d": 86, "S 3p": 4, "Ge 4p": 1, "the rest": 9}, "states_at_the_fermi_level_per_eV_per_atom_of_its_element": {"Sc 3d": 0.96, "Ge 4s": 0.01, "Ge 4p": 0.087, "S 3p": 0.058}}, "structure": {"cell": {"a": 3.707, "b": 12.062, "c": 21.574}, "sites": [["Sc", "4c", 0, 0.4677, 0.25], ["Sc", "8f", 0, 0.094, 0.6148], ["Sc", "8f", 0, 0.1837, 0.1783], ["Sc", "8f", 0, 0.3606, 0.537], ["Ge", "4c", 0, 0.8047, 0.25], ["S", "4a", 0, 0, 0], ["S", "8f", 0, 0.2749, 0.0726], ["S", "8f", 0, 0.4526, 0.6429]], "relaxed_in": "r²SCAN", "starting_structure": "a calculated one from the Alexandria database"}, "ground_state": {"method": "r²SCAN", "program": "our DFT code", "energy_above_hull_meV_per_atom": 15, "magnetic_order": "none"}, "notes_on_the_results": {"notes": ["Part of Sc 3d lies far down, among the s bands, which pull its lower mark down to −8.7 eV, so that isn't given as a value.", "Within 1.5 eV of the Fermi level the density of states, per eV and atom and averaged over about 0.1 eV, is highest (1.22) at the upper end of that range. Within 1.5 eV of the Fermi level it is lowest (0.17) at −1.25 eV."]}, "run_times": {"this_property": ["Our DFT code, r²SCAN single point with density of states (26 atoms, 300 k-points, 1,083-point k-mesh for the density of states): 2.3 min on 16 vCPUs (AMD EPYC)."]}}